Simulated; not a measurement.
{"material": "4 layers of H-MoTe₂, stacked as AbA BcB CbC AcA", "series": ["4 layers of H-MoTe₂: the stacking changes"], "method": "Plane-wave PAW DFT in VASP, with static nuclei and a dipole correction, for a free-standing stack. It's relaxed in r²SCAN+rVV10 at 380 eV and 12×12 k-points, and again in each of rev-vdW-DF2, optB86b-vdW and LDA, on that method's own lattice. The lattice is the lone layer's. HSE06-D3(BJ) gives single points on the r²SCAN+rVV10 structures, at 350 eV and 6×6 k-points. Levels are generalised Kohn–Sham ones, on the mesh and the lines of symmetry, or for HSE06 on its mesh and at the main method's edges and valleys. Spin–orbit coupling is left out unless it's named, and starts with spin were tried in r²SCAN+rVV10. Each layer's type of structure is assumed, and it may never have been made in that form. The stacking is chosen, and keeps its threefold symmetry. It needn't be the lowest. The FFT grids are set by hand, so that compared runs share them, and VASP warns wherever one is under its accurate size.", "definitions": "A stacking's letters are its planes' sites from the bottom, with capitals for the anions and a space between layers. Two layers are parallel if the sites run the same way from the first plane of each to its second. The binding energy is against the layers alone on the same lattice, per area of one interface, and a spacing is between the facing planes of atoms. The potential's step is the electrostatic potential in the vacuum above less that below, and so is positive where the dipole points up. An electron's vacuum level is that much higher below than above. The polarisation is the dipole per area, which is ε₀ times the step. The moved electrons are those that cross the middle of a gap as the layers are put together.", "known_errors": ["Against measurements, r²SCAN+rVV10's mean absolute error, as a share of their mean, is 16% for the steps of BN's and four dichalcogenides' parallel stacks of 2 to 6 layers (chiefly Wang et al., arXiv:2108.07659, and Cao et al., arXiv:2407.20303; 14 values, mostly too low; 18% in changes between like cases, with 13 of 16 the right way; mark met); 0.3% for hexagonal layers' lattice constants, against their bulk crystals' (11 values, mostly too high; 2.2% in changes between like cases, with 53 of 53 the right way; mark met); 1.6% for the distances between layers' middles, against their bulk crystals' (13 values, mostly too high; 3.4% in changes between like cases, with 67 of 67 the right way; mark met). The marks are our own, and were set beforehand.", "r²SCAN+rVV10's steps are 10% off measured ones in bilayers and 20% in thicker stacks, for BN and dichalcogenides. It puts MoS₂'s above those of WS₂, MoSe₂ and WSe₂, where the one study of all four puts it lowest.", "The LDA has no long-range dispersion. Its binding energies in an early sample of bilayers differ from r²SCAN+rVV10's by 34% (144 cases, mostly below, and 50% at worst).", "Band edges and gaps weren't checked against measurements. These methods' gaps, HSE06's included, are usually under a free layer's quasiparticle gap."], "layers": [{"layer": "H-MoTe₂", "structure": "trigonal prismatic (H)", "r²SCAN+rVV10": {"own_lattice_constant_A": 3.536, "strain_percent": 0.0, "size_of_its_own_step_V": 0.0}}], "each_layer_against_the_one_below": ["parallel", "antiparallel", "parallel"], "lattice_constant_A": {"r²SCAN+rVV10": 3.536, "LDA": 3.465}, "spacings_from_the_bottom_A": {"r²SCAN+rVV10": [3.568, 3.522, 3.568], "LDA": [3.335, 3.289, 3.335]}, "potential's_step_mV": {"r²SCAN+rVV10": 0.0, "LDA": 0.0, "HSE06-D3(BJ)": 0.0}, "methods_agree_on_its_sign": "too small to tell", "polarisation_pC_per_m": {"r²SCAN+rVV10": 0.0, "LDA": 0.0, "HSE06-D3(BJ)": 0.0}, "rise_of_the_mean_potential_at_the_atoms_from_each_layer_to_the_next_mV": {"r²SCAN+rVV10": [-43.0, 0.0, 43.0], "LDA": [-51.2, 0.0, 51.2], "HSE06": [-41.8, 0.0, 41.8]}, "electrons_moved_up_across_each_gap_1e12_per_cm2": {"r²SCAN+rVV10": [1.43, 0.0, -1.43]}, "gap_eV": {"r²SCAN+rVV10": 1.005, "LDA": 0.761, "HSE06": 1.336}, "valence_and_conduction_edges_against_the_vacuum_above_eV": {"r²SCAN+rVV10": [-4.947, -3.943], "LDA": [-4.927, -4.166], "HSE06": [-5.104, -3.767]}, "their_places": {"r²SCAN+rVV10": ["Γ, with 7%, 43%, 43% and 7% on the layers from the bottom", "0.60 of the way from Γ to K, with 16%, 34%, 34% and 16% on the layers from the bottom"], "HSE06": ["Γ, with 7%, 43%, 43% and 7% on the layers from the bottom", "0.60 of the way from Γ to K, with 16%, 34%, 34% and 16% on the layers from the bottom"]}, "r²SCAN+rVV10_structure": {"cell_A": [[3.0624, -1.7681, 0.0], [3.0624, 1.7681, 0.0], [0.0, 0.0, 38.0]], "fractional_positions": {"Te": "0.0000 0.0000 0.1704; 0.0000 0.0000 0.2651; 0.3333 0.3333 0.3590; 0.3333 0.3333 0.4537; 0.6667 0.6667 0.5463; 0.6667 0.6667 0.6410; 0.0000 0.0000 0.7349; 0.0000 0.0000 0.8296", "Mo": "0.3333 0.3333 0.2177; 0.6667 0.6667 0.4063; 0.3333 0.3333 0.5937; 0.6667 0.6667 0.7823"}}, "run_times": ["r²SCAN+rVV10 relaxation in VASP, 3 runs (3 atoms): 44 to 109 s each on 8 vCPUs (AMD EPYC, Intel Xeon).", "r²SCAN+rVV10 relaxation in VASP (12 atoms): 664 s on 16 vCPUs (AMD EPYC).", "r²SCAN+rVV10 single point and bands in VASP (12 atoms): 217 s on 32 vCPUs (AMD EPYC).", "rev-vdW-DF2 relaxation in VASP, 3 runs (3 to 12 atoms): 63 to 522 s each on 8 vCPUs (AMD EPYC).", "rev-vdW-DF2 single point and bands in VASP (12 atoms): 224 s on 16 vCPUs (AMD EPYC).", "rev-vdW-DF2 single point and bands with spin–orbit coupling in VASP (12 atoms): 610 s on 32 vCPUs (AMD EPYC).", "optB86b-vdW relaxation in VASP, 3 runs (3 to 12 atoms): 58 to 522 s each on 8 vCPUs (AMD EPYC).", "optB86b-vdW single point and bands in VASP (12 atoms): 243 s on 16 vCPUs (AMD EPYC).", "LDA relaxation in VASP, 3 runs (3 to 12 atoms): 35 to 426 s each on 8 vCPUs (AMD EPYC, Intel Xeon).", "LDA single point and bands in VASP (12 atoms): 161 s on 16 vCPUs (Intel Xeon).", "r²SCAN+rVV10 single points with spin in VASP (12 atoms): 1,041 s on 16 vCPUs (AMD EPYC).", "r²SCAN+rVV10 single points of the layers, together and alone, in VASP (12 atoms): 492 s on 16 vCPUs (AMD EPYC).", "HSE06-D3(BJ) single point in VASP (12 atoms): 569 s on 32 vCPUs (AMD EPYC)."]}